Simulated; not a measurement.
{"formula": "Na3NpCl6", "space_group": "R-3", "property": "Bader charges", "method": {"name": "r²SCAN+U (U = 1 eV on Np), with Bader's analysis of the density", "program": "our DFT code", "known_error": "In our tests on over 100 crystals, our DFT code's and VASP's mean charges of an element differed by 0.01 e in the median, and by about 0.3 e at most, in perchlorates, where our DFT code's match a calculation with all the electrons."}, "notes": ["A Bader charge is not an oxidation state: in a salt it's usually smaller, and in an alloy it also counts how the atoms share the space.", "Our own script averages the atoms' charges, and gives any maximum of the density on a bond between two like atoms of a non-metal or metalloid to those atoms.", "The values leave out spin–orbit coupling.", "The remaining notes are on the crystal's structure and ground state.", "The ground state's moments on neptunium are the spins alone, without the orbital moments that spin–orbit coupling brings. The real moments on neptunium, and their order, may be quite different, or they may vanish.", "r²SCAN+U can choose the wrong magnetic order, or give one to a crystal that really has none."], "caution": "The crystal's structure or ground state is in some doubt; see the notes after the results.", "structure": {"cell": {"a": 6.989, "c": 19.768}, "sites": [["Na", "3a", 0, 0, 0], ["Na", "6c", 0, 0, 0.3096], ["Np", "3b", 0, 0, 0.5], ["Cl", "18f", 0.0176, 0.3131, 0.5889]], "relaxed_in": "r²SCAN+U (U = 1 eV on Np)", "starting_structure": "a calculated one from the Alexandria database"}, "values": {"mean_charges_e": {"Na": 0.89, "Np": 2.12, "Cl": -0.8}, "mean_basin_volumes_Å3": {"Na": 9.5, "Np": 21.4, "Cl": 36.6}}, "ground_state": {"method": "r²SCAN+U", "program": "our DFT code", "energy_above_hull_meV_per_atom": 39, "magnetic_order": "ferromagnetic", "kind_of_order_is_decided_in_this_method": false}, "notes_on_the_results": {"notes": ["The basins leave out 3% of the cell, where the density is under 0.001 electrons per bohr³.", "The remaining notes are on the crystal's structure and ground state.", "The magnetic order is undecided, since the lowest states are too close to rank with confidence."]}, "run_times": {"this_property": ["Our DFT code, r²SCAN+U single point with Bader charges (10 atoms, 200 k-points, spin-polarised): 9 s on 16 vCPUs (AMD EPYC)."]}}